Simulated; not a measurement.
{"formula": "Sr8Sb4OF2", "space_group": "I4/mmm", "property": "orbital make-up of the electronic states", "method": {"name": "r²SCAN+rVV10, with Löwdin's projections of the states", "program": "our DFT code", "known_error": "In our tests on 61 crystals, our DFT code and VASP agreed within 0.05 eV on a centre and 1 point on a share nine times in ten, but another choice of orbitals often changes a share by 10 to 60% of itself, and typically moves a centre by 0.1 eV, or by 0.3 for an early metal's d and 0.7 for a metal's p."}, "notes": ["Our DFT code projects the states on free atoms' orbitals, made orthogonal by Löwdin's method, and our own script averages over energy, so counts and shares are approximate.", "A shell's centre is the mean energy of the middle 80% of its filled states, over all its element's atoms, and its marks are the means around their 10% and 90% points. Its count includes its share of the bonds, so a formally empty shell has one too.", "What a shell has below the lowest energy that is counted, as in the 2s bands of N, O and F, is left out, so its count can be short.", "Energies are from the valence-band top, and states are counted down to −12 eV, or −17 for Sb 5s. A shell may have gaps between its marks, so its centre is a mean and needn't be a level. Weight in a distant band can pull a mark far out, and the centre too.", "The shares of the highest filled and the lowest empty state are means over any states that are degenerate with them. Those within 0.3 eV can differ, since a flatter band nearby can outweigh that state.", "The rest of the states lies in shells that aren't named, such as most elements' outer s, or in no orbital, as between the atoms. Most metals' empty p shells aren't projected on, so their neighbours' counts and shares take in part of that weight.", "The empty d shell of Sr is projected on for the shares, and not for the counts.", "The d shell of Sr is wide enough to take in part of the neighbours' states, so its weight in the filled states can be too high.", "These states are calculated without spin–orbit coupling, which would split Sb 5p.", "The remaining notes are on the crystal's structure and ground state.", "The gap in r²SCAN+rVV10 is typically 20 to 30% too narrow, by our tests.", "With spin–orbit coupling a gap in r²SCAN+rVV10 is usually too narrow, so it needn't be nearer the real one than the gap without."], "structure": {"cell": {"a": 4.909, "c": 35.729}, "sites": [["Sr", "4c", 0, 0.5, 0], ["Sr", "4d", 0, 0.5, 0.25], ["Sr", "4e", 0, 0, 0.0828], ["Sr", "4e", 0, 0, 0.3407], ["Sb", "4e", 0, 0, 0.1781], ["Sb", "4e", 0, 0, 0.4333], ["O", "2a", 0, 0, 0], ["F", "4e", 0, 0, 0.2715]], "relaxed_in": "r²SCAN+rVV10", "starting_structure": "a calculated one, made by putting other elements into a structure from the Materials Project or the Crystallography Open Database and relaxing it with the learned potential PET-OMat"}, "values": {"filled_shells": {"Sb 5s": {"electrons_per_atom": 1.8, "centre_eV": -8.08, "lower_mark_eV": -8.3, "upper_mark_eV": -7.5}, "Sb 5p": {"electrons_per_atom": 5.0, "centre_eV": -1.14, "lower_mark_eV": -2.0, "upper_mark_eV": -0.6}, "O 2p": {"electrons_per_atom": 5.4, "centre_eV": -3.11, "lower_mark_eV": -3.6, "upper_mark_eV": -2.2}, "F 2p": {"electrons_per_atom": 5.8, "centre_eV": -7.07, "lower_mark_eV": -7.4, "upper_mark_eV": -6.8}}, "shares_within_0.3_eV_of_the_valence_band_top_percent": {"Sb 5p": 83, "Sr 4d": 13, "O 2p": 1, "the rest": 3}, "shares_within_0.3_eV_of_the_conduction_band_bottom_percent": {"Sr 4d": 95, "Sb 5p": 2, "the rest": 3}, "shares_of_the_highest_filled_state_percent": {"Sb 5p": 87, "Sr 4d": 10, "the rest": 2}, "shares_of_the_lowest_empty_state_percent": {"Sr 4d": 95, "the rest": 5}}, "ground_state": {"method": "r²SCAN+rVV10", "program": "our DFT code", "energy_above_hull_meV_per_atom": 17, "magnetic_order": "none"}, "run_times": {"this_property": ["Our DFT code, r²SCAN+rVV10 single point with density of states, 2 runs (15 atoms, 5×5×5 k-mesh, 12×12×12 k-mesh for the density of states): 56 to 67 s each on 16 vCPUs (AMD EPYC).", "Of these, the runs added for the analysis of the shells (methods run: r²SCAN+rVV10) used 18 vCPU-minutes.", "Of these, the runs added for the analysis of the band edges (methods run: r²SCAN+rVV10) used 15 vCPU-minutes.", "A calculation may also rest on runs that weren't added for it."]}}